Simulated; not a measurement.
{"formula": "Ba4AmRu3O12", "space_group": "C2/m", "property": "relaxed structure and formation energy", "method": {"name": "r²SCAN", "program": "dft", "known_error": "On compounds of Pa to Cm in our tests, with or without rVV10, it missed over 50 measured formation enthalpies by 0.07 to 0.08 eV per atom and 147 volumes by 2.2% on average."}, "notes": ["DFT took every step of the relaxation. No distortion of lower symmetry was looked for, except any that an order of spins or orbitals brings, so the crystal may be unstable against one.", "The values with spin–orbit coupling rest on a further run, with no atom moved and the spins started along c. All the others leave it out. With Pa to Cm we haven't tested the coupling's effect on the formation energy against measurement, and it can differ much between functionals and between programs.", "The hull is built from a list of measured and predicted phases of these elements, in the same method. Most of those were relaxed by a learned potential and then loosely by DFT, which in a few left the potential's cell as it was.", "In our tests the cohesive energies of 22 transition metals missed by 0.4 eV per atom on average, and a compound carries its elements' errors in proportion.", "In our tests the cohesive energies of Th to Cm missed by up to 1 eV per atom.", "The density takes Am's mass number as 243.", "A label such as Ba1 counts that element's sites, in the structure's order.", "Nearly all the compounds of Am from which the hull is built are copies of like elements' compounds, so a missing competing phase is likelier than usual.", "A partly filled 5f shell has several states in r²SCAN, and a calculation can end in one that is up to 0.1 eV per atom above the lowest, with another gap and another ranking of the magnetic orders. In our tests against measurement, r²SCAN bound trivalent americium too weakly, by about 0.8 eV for each Am atom, and tetravalent by 0.4. So it can make americium divalent where it really isn't.", "The moments on americium are the spins alone, without the orbital moment. In trivalent americium, the usual kind, the orbital moment cancels the spin, so americium may really have no moment.", "Americium has no stable isotope, so this crystal is radioactive.", "Without a U, r²SCAN can turn an insulating oxide or halide with moments into a metal.", "The magnetic orders were compared without spin–orbit coupling, which is strong on Ru, and can change which is lowest.", "r²SCAN can give a metal moments that are too large, or that the real one lacks, and can choose the wrong order."], "caution": "Some of these results are doubtful; see the notes after them.", "values": {"formation_energy_eV_per_atom": -2.315, "energy_above_hull_meV_per_atom": 0, "cohesive_energy_eV_per_atom": 5.49, "band_gap_eV": 0.0, "states_at_fermi_level_per_eV_per_atom": 0.19, "unenhanced_sommerfeld_coefficient_mJ_per_K2_per_mol_of_atoms": 0.44, "density_g_per_cm3": 7.28, "volume_Å3_per_atom": 14.68, "magnetic_order": "antiferromagnetic", "kind_of_order_is_decided_in_this_method": false, "net_moment_μB_per_formula_unit": 0.0, "formation_energy_with_spin_orbit_eV_per_atom": -2.335, "band_gap_with_spin_orbit_eV": 0.0, "states_at_fermi_level_with_spin_orbit_per_eV_per_atom": 0.26, "dimensions_of_bonding": 3, "is_polar": false, "nearest_neighbours_Å": {"Ru–O": 1.94, "Am–O": 2.2, "Ba–O": 2.73}, "neighbours": {"Ba1": "11 O at 2.74 to 3.00 Å [1 more O at 3.49 Å]", "Ba2": "12 O at 2.73 to 3.36 Å [BaO₁₂ cuboctahedron]", "Am": "6 O (2 at 2.20 and 4 at 2.23 Å) [AmO₆ octahedron]", "Ru1": "6 O (2 at 1.98 and 4 at 2.03 Å) and 2 Ru at 2.53 Å [RuO₆ octahedron, angles 85 to 95°]", "Ru2": "6 O (2 at 1.94, 1 at 1.95 and 3 at 2.04 Å) and 1 Ru at 2.53 Å [RuO₆ octahedron, angles 84 to 94°]", "O1": "1 Ru at 1.95 Å, 1 Am at 2.20 Å and 3 Ba (1 at 2.92 and 2 at 3.01 Å)", "O2 and O4": "2 Ru at 1.98 to 2.04 Å (77 to 78° apart) and 4 Ba at 2.73 to 3.00 Å", "O3": "1 Ru at 1.94 Å, 1 Am at 2.23 Å and 4 Ba at 2.82 to 3.36 Å"}, "shortest_distances_of_other_pairs_Å": {"Ba–Ru": 3.49, "Ba–Am": 3.71, "Ba–Ba": 3.96}, "lowest_mixture_of_other_formulas": [{"formula": "BaRuO3", "space_group": "P6_3/mmc", "share_of_atoms": 0.5, "formation_energy_eV_per_atom": -2.047, "structure_is_from": "the Materials Project"}, {"formula": "Ba2AmRuO6", "space_group": "Fm-3m", "share_of_atoms": 0.5, "formation_energy_eV_per_atom": -2.582, "structure_is_by_analogy": true}], "energy_above_that_mixture_meV_per_atom": -1}, "structure": {"cell": {"a": 10.158, "b": 5.937, "c": 10.433, "beta": 111.02}, "sites": [["Ba", "4i", 0.1307, 0, 0.3943], ["Ba", "4i", 0.2773, 0, 0.8466], ["Am", "2a", 0, 0, 0], ["Ru", "2d", 0, 0.5, 0.5], ["Ru", "4i", 0.4214, 0, 0.2407], ["O", "4i", 0.2297, 0, 0.1063], ["O", "4i", 0.3805, 0, 0.6137], ["O", "8j", 0.0209, 0.2627, 0.8554], ["O", "8j", 0.1211, 0.2683, 0.6345]], "relaxed_in": "r²SCAN", "before_relaxation": {"source": "a guess, made by putting other elements into another crystal's structure, with its cell estimated from like compounds, by learned potentials and a fit to DFT's volumes", "space_group": "C2/m", "cell": {"a": 10.221, "b": 5.899, "c": 10.563, "beta": 110.09}, "sites": [["Ba", "4i", 0.1304, 0, 0.3922], ["Ba", "4i", 0.2796, 0, 0.8469], ["Am", "2a", 0, 0, 0], ["Ru", "2d", 0, 0.5, 0.5], ["Ru", "4i", 0.4203, 0, 0.2445], ["O", "4i", 0.2307, 0, 0.1254], ["O", "4i", 0.3822, 0, 0.6175], ["O", "8j", 0.0316, 0.2662, 0.8577], ["O", "8j", 0.1183, 0.2683, 0.6285]]}}, "notes_on_the_results": {"notes": ["The states at the Fermi level are averaged over about 0.1 eV. Its bands overlap so little that this average may be what gives it most of them, so they and the Sommerfeld coefficient are only rough.", "Through its 11 O, Ba1 shares faces with 7 Ba and 5 Ru, edges with 1 Am and 1 Ru, and corners with 8 Ba and 3 Ru. Through its 12 O, Ba2 shares faces with 7 Ba, 3 Am and 4 Ru, and corners with 8 Ba and 3 Ru. Through its 6 O, Am shares faces with 6 Ba, edges with 2 Ba, and corners with 6 Ru. Through its 6 O, Ru1 shares faces with 6 Ba and 2 Ru, and corners with 6 Ba. Through its 6 O, Ru2 shares faces with 6 Ba and 1 Ru, an edge with 1 Ba, and corners with 3 Ba and 3 Am.", "The formation energy is relative to bcc Ba, distorted double hcp Am (antiferromagnetic in r²SCAN, unlike the real metal), hcp Ru and O₂ molecules.", "Another structure of this formula, one built by analogy with a form of Ba₄TbRu₃O₁₂, in space group R-3m, lies 3 meV per atom above the crystal, which counts as a tie, and has nearly the same volume.", "The relaxed crystal is itself among the listed phases, one built by analogy with a form of Ba₄NdRu₃O₁₂.", "The magnetic order is undecided, since the lowest states are too close to rank with confidence.", "In its magnetic order, a distortion shifts atoms by up to 0.01 Å, which is averaged out in the structure that is given.", "Any gap is under 0.05 eV, as the valence and conduction bands touch or nearly do. r²SCAN puts the filled 5f levels of americium too high and the empty ones too low, which can close a gap.", "With spin–orbit coupling any gap is at most 0.03 eV."]}, "run_times": {"relaxation_and_ground_state": ["r²SCAN single point (20 atoms, 32 k-points, spin-polarised): 4.0 min on 4 vCPUs (AMD EPYC).", "r²SCAN single point, 19 runs (spin-polarised): from 19 s (20 atoms, 108 k-points, light settings) to 8.5 min (40 atoms, 200 k-points) on 16 vCPUs, summing to 33 min.", "r²SCAN relaxation, 5 runs (spin-polarised): from 1.8 min (20 atoms, 147 k-points, 7 steps) to 21 min (40 atoms, 100 k-points, 7 steps) on 16 vCPUs, summing to 57 min.", "r²SCAN single point with band energies, 3 runs (40 atoms, 200 k-points, spin-polarised): from 12 min (bands at 137 k-points) to 24 min (bands at 22 k-points) on 16 vCPUs, summing to 58 min.", "r²SCAN single point with density of states (40 atoms, 36 k-points, 288-point k-mesh for the density of states, spin-polarised): 7.3 min on 16 vCPUs (Intel Xeon).", "r²SCAN+SOC single point with density of states (40 atoms, 36 k-points, 288-point k-mesh for the density of states): 44 min on 16 vCPUs (Intel Xeon).", "r²SCAN+SOC single point with band energies (40 atoms, 36 k-points, bands at 12 k-points): 27 min on 16 vCPUs (Intel Xeon).", "Together these used 60 vCPU-hours."]}}